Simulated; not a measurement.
{"formula": "Sc5Ru3", "space_group": "P4/mmm", "property": "orbital make-up of the electronic states", "method": {"name": "r²SCAN, with Löwdin's projections of the states", "program": "our DFT code", "known_error": "In our tests on 61 crystals, our DFT code and VASP agreed within 0.05 eV on a centre and 1 point on a share nine times in ten, but another choice of orbitals often changes a share by 10 to 60% of itself, and typically moves a centre by 0.1 eV, or by 0.3 for an early metal's d and 0.7 for a metal's p."}, "notes": ["Our DFT code projects the states on free atoms' orbitals, made orthogonal by Löwdin's method, and our own script averages over energy, so counts and shares are approximate.", "A shell's centre is the mean energy of the middle 80% of its filled states, over all its element's atoms, and its marks are the means around their 10% and 90% points. Its count includes its share of the bonds, so a formally empty shell has one too.", "Energies are from the Fermi level, and states are counted down to −12 eV, or −17 for Sc 3d. A shell may have gaps between its marks, so its centre is a mean and needn't be a level. Weight in a distant band can pull a mark far out, and the centre too.", "Densities of states are of both spins, and are converged to about 5%, except beside narrow peaks and in dips. Those at the Fermi level are averaged over about 0.1 eV, so beside a steep edge they take in its tail.", "The rest of the states lies in shells that aren't named, such as most elements' outer s, or in no orbital, as between the atoms. Most metals' empty p shells aren't projected on, so their neighbours' counts and shares take in part of that weight.", "The d shell of Sc is wide enough to take in part of the neighbours' states, so its weight in the filled states and at the Fermi level can be too high."], "values": {"filled_shells": {"Sc 3d": {"electrons_per_atom": 1.8, "centre_eV": -1.81, "lower_mark_eV": -3.2, "upper_mark_eV": -0.4}, "Ru 4d": {"electrons_per_atom": 7.5, "centre_eV": -2.1, "lower_mark_eV": -3.3, "upper_mark_eV": -1.0}}, "states_at_the_fermi_level_per_eV_per_atom": 0.47, "mean_states_per_eV_per_atom_in_ranges_from_the_fermi_level": {"−1.5 to 0 eV": 0.94, "−0.3 to 0 eV": 0.52, "0 to 0.3 eV": 0.36, "0 to 1.5 eV": 0.77}, "shares_at_the_fermi_level_percent": {"Sc 3d": 59, "Ru 4d": 14, "the rest": 28}, "states_at_the_fermi_level_per_eV_per_atom_of_its_element": {"Sc 3d": 0.44, "Ru 4d": 0.17}}, "structure": {"cell": {"a": 3.236, "c": 14.445}, "sites": [["Sc", "1a", 0, 0, 0], ["Sc", "2g", 0, 0, 0.2124], ["Sc", "2h", 0.5, 0.5, 0.3951], ["Ru", "1b", 0, 0, 0.5], ["Ru", "2h", 0.5, 0.5, 0.1148]], "relaxed_in": "r²SCAN", "starting_structure": "a calculated one from the Alexandria database"}, "ground_state": {"method": "r²SCAN", "program": "our DFT code", "energy_above_hull_meV_per_atom": 1, "magnetic_order": "none"}, "notes_on_the_results": {"notes": ["Within 1.5 eV of the Fermi level the density of states, per eV and atom and averaged over about 0.1 eV, is highest (1.49) at −1.30 eV. Within 1.5 eV of the Fermi level it is lowest (0.13) at +0.35 eV."]}, "run_times": {"this_property": ["Our DFT code, r²SCAN single point with density of states (8 atoms, 363 k-points, 2,000-point k-mesh for the density of states): 12 s on 16 vCPUs (AMD EPYC)."]}}